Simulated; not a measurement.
{"conductor": "Ir (fcc)", "boundary": "Σ5 (310)[001] symmetric tilt boundary", "disorientation_deg": 36.9, "guest": "Zn", "series": ["The resistance that guests add to the Σ5 (310)[001] symmetric tilt boundary of Ir (fcc)", "The resistance that Zn adds to conductors' grain boundaries"], "method": "Landauer transmission at zero bias between two semi-infinite perfect crystals, from plane-wave PAW DFT in our DFT code, in r²SCAN, PBEsol, LAK (the meta-GGA of Lebeda, Aschebrock and Kümmel) and PBEsol+SOC (with spin–orbit coupling), all on one structure. The junction's potential comes from a slab of 82 atoms, with about 15 Å or more of each crystal, k-points that span 38 Å or more, a Gaussian smearing of 0.1 eV and no search for lower electronic states. Each crystal's potential comes from a bulk run of its own. The plane waves fade out smoothly around 570 eV in r²SCAN, 330 eV in PBEsol, 570 eV in LAK and 330 eV in PBEsol+SOC. The conductance per area, G, is averaged over the electrons' energies at 300 K, with the atoms at rest, and is summed over 876 inequivalent k-points in r²SCAN, which the program refined. With G₁ and G₂ the perfect crystals' ballistic conductances, the specific resistance is 1/G − (1/G₁ + 1/G₂)/2, a formula that takes the arriving electrons' directions to be randomised. 1 fΩ m² is 10⁻¹⁵ Ω m². Those sizes and methods are of the cell with 4.28 guests per nm². The clean boundary has the same cutoffs, in its own repeat.", "structure_found_by": "The clean boundary is flat, ordered and at 0 K. 1,660 trials on interatomic potentials, ranked by the learned potential PET-MAD, proposed its forms. r²SCAN relaxed the best in a periodic bicrystal, whose boundaries are about 14 Å apart, and this is the lowest that ended soundly, or the simplest that ties with it. It was then set between two perfect crystals at r²SCAN's lattice, which were held at the offset of that bicrystal's grains, and r²SCAN relaxed the 20 Å between them again, in a slab with about 7 Å or more of each. At 1.07 guests per nm², a learned potential proposed the guest's sites, r²SCAN relaxed 6 of them, and the lowest sound one was taken. Each denser cell starts from that site in a smaller repeat, with no new search, so it needn't be the lowest form at its coverage, and whether it would form wasn't calculated. Every cell was relaxed as a bicrystal with guests at one of its two boundaries, whose grains could part and slide, and then between perfect crystals as the clean one was. The guests are an ordered array, and not a random one. The dilute guest had no moment over 0.1 μB, so no cell has spin.", "tests": "On 15 ordered grain boundaries in 11 conductors, 25 Å of each crystal in the slab changed the resistance by at most 0.5%. Relaxing a region about 10 Å thicker around each of those boundaries changed its resistance by at most 2%. As a second code, SIESTA with TBtrans repeated 200 of our smaller ordered boundaries in PBEsol, on the same structures and by the same formula. Of those, 95 had a guest, and 183 were drawn at random. It gave no result on 2 more. Our DFT code's whole resistance differed from SIESTA's by a median 1.3%, and by at most 20%. In seven null tests, in which the guest was the host's own atom in a shaken supercell, the resistance came within 1.5% of the clean boundary's, and our margin for a real change is twice that. Without the refined run, what the guests add in the main method moved by a median 0.2% of the clean boundary's resistance, and by at most 3%, in 51 cells of 19 cases. A null test at copper's coherent twin was then 3.6% off, so without that run the margin is 7% at a boundary that reflects under a tenth.", "lab_check": "We found no usable measurement of what a known amount of an impurity adds to a boundary's resistance. On elemental metals' clean boundaries this method missed its lab check, as in earlier studies, since real polycrystals resisted up to several times as much.", "the_dilute_site": {"about": "In r²SCAN, PBEsol and RPBE, on r²SCAN's structures, scaled to each method's lattice, at a fixed length and at 0 K. A negative energy favours the boundary over the guest's lowest site in the bulk. In 20 tests, twice the area moved such an energy by about 0.04 eV on average (3 to 6% of the mean size), and by 0.2 eV at most. The lab check above isn't of these energies.", "sort": "in place of Ir", "distance_from_the_boundary's_plane_A": 0.92, "segregation_energy_eV": {"r²SCAN": -0.31, "PBEsol": -0.36, "RPBE": -0.38}}, "by_coverage": [{"guests_per_nm2": 1.07, "guests'_spacing_along_their_rows_and_between_those_A": [9.8, 9.5], "doubts": ["Some of these results are doubtful; see the notes after them."], "results": {"r²SCAN": {"specific_resistance_fOhm_m2": 0.79, "conductance_per_fOhm_m2": 0.7819, "perfect_crystal's_ballistic_conductance_per_fOhm_m2": 2.04, "percent_of_channels_reflected": 61.8, "program's_estimate_of_the_k_sum's_error_in_the_conductance_percent": 0.8}, "PBEsol": {"specific_resistance_fOhm_m2": 0.782, "conductance_per_fOhm_m2": 0.7888, "perfect_crystal's_ballistic_conductance_per_fOhm_m2": 2.06, "percent_of_channels_reflected": 61.7, "program's_estimate_of_the_k_sum's_error_in_the_conductance_percent": 0.8}, "LAK": {"specific_resistance_fOhm_m2": 0.823, "conductance_per_fOhm_m2": 0.7579, "perfect_crystal's_ballistic_conductance_per_fOhm_m2": 2.01, "percent_of_channels_reflected": 62.4, "program's_estimate_of_the_k_sum's_error_in_the_conductance_percent": 0.7}, "PBEsol+SOC": {"specific_resistance_fOhm_m2": 0.815, "conductance_per_fOhm_m2": 0.7532, "perfect_crystal's_ballistic_conductance_per_fOhm_m2": 1.95, "percent_of_channels_reflected": 61.4, "program's_estimate_of_the_k_sum's_error_in_the_conductance_percent": 0.9}}, "clean_boundary's_specific_resistance_fOhm_m2": {"r²SCAN": 0.789, "PBEsol": 0.784, "LAK": 0.82, "PBEsol+SOC": 0.826}, "added_resistance_fOhm_m2": {"r²SCAN": 0.001, "PBEsol": -0.002, "LAK": 0.003, "PBEsol+SOC": -0.01}, "added_as_percent_of_the_clean": {"r²SCAN": 0, "PBEsol": 0, "LAK": 0, "PBEsol+SOC": -1}, "agreement": "The change is within our margin of 3% in every method.", "in_r²SCAN": {"guest's_neighbours_within_1.25_times_its_shortest_bonds_A": {"Ir": [2.73, 2.73, 2.74, 2.74, 2.82, 2.82, 2.83, 2.83, 2.84, 2.88, 3.27]}, "widening_over_the_clean_boundary_A": 0.0, "grains'_slide_from_the_start_A": 0.04, "largest_change_in_a_distance_under_3.5_A_from_the_start_A": 0.03, "guest's_Bader_charge_e": 0.69}, "notes_on_the_results": {"doubts": ["In r²SCAN and PBEsol and LAK and PBEsol+SOC this cell or the clean one lacks the second, refined self-consistent run, so their difference is less sure.", "In the transmission's longer slab r²SCAN leaves a force of 0.10 eV/Å on a relaxed atom."]}}, {"guests_per_nm2": 4.28, "guests'_spacing_along_their_rows_and_between_those_A": [3.8, 6.1], "doubts": ["Some of these results are doubtful; see the notes after them."], "results": {"r²SCAN": {"specific_resistance_fOhm_m2": 0.73, "conductance_per_fOhm_m2": 0.8203, "perfect_crystal's_ballistic_conductance_per_fOhm_m2": 2.04, "percent_of_channels_reflected": 59.8, "program's_estimate_of_the_k_sum's_error_in_the_conductance_percent": 0.8}, "PBEsol": {"specific_resistance_fOhm_m2": 0.716, "conductance_per_fOhm_m2": 0.832, "perfect_crystal's_ballistic_conductance_per_fOhm_m2": 2.06, "percent_of_channels_reflected": 59.6, "program's_estimate_of_the_k_sum's_error_in_the_conductance_percent": 0.8}, "LAK": {"specific_resistance_fOhm_m2": 0.763, "conductance_per_fOhm_m2": 0.7945, "perfect_crystal's_ballistic_conductance_per_fOhm_m2": 2.02, "percent_of_channels_reflected": 60.6, "program's_estimate_of_the_k_sum's_error_in_the_conductance_percent": 0.8}, "PBEsol+SOC": {"specific_resistance_fOhm_m2": 0.771, "conductance_per_fOhm_m2": 0.779, "perfect_crystal's_ballistic_conductance_per_fOhm_m2": 1.95, "percent_of_channels_reflected": 60.0, "program's_estimate_of_the_k_sum's_error_in_the_conductance_percent": 0.9}}, "clean_boundary's_specific_resistance_fOhm_m2": {"r²SCAN": 0.789, "PBEsol": 0.784, "LAK": 0.82, "PBEsol+SOC": 0.826}, "added_resistance_fOhm_m2": {"r²SCAN": -0.06, "PBEsol": -0.068, "LAK": -0.057, "PBEsol+SOC": -0.055}, "added_as_percent_of_the_clean": {"r²SCAN": -8, "PBEsol": -9, "LAK": -7, "PBEsol+SOC": -7}, "agreement": "All 4 methods with a value have it lower the resistance, by 7% to 9%.", "in_r²SCAN": {"guest's_neighbours_within_1.25_times_its_shortest_bonds_A": {"Ir": [2.68, 2.68, 2.83, 2.83, 2.87, 2.87, 2.99, 3.02, 3.02, 3.05, 3.15, 3.2, 3.2, 3.22]}, "widening_over_the_clean_boundary_A": 0.01, "grains'_slide_from_the_start_A": 0.56, "largest_change_in_a_distance_under_3.5_A_from_the_start_A": 0.5, "guest's_Bader_charge_e": 0.72}, "notes_on_the_results": {"doubts": ["From its start at the searched site the grains slid by 0.6 Å, and neighbours' distances changed by up to 0.5 Å. So the boundary has changed its form, and the added resistance includes that.", "In r²SCAN and PBEsol and LAK and PBEsol+SOC this cell or the clean one lacks the second, refined self-consistent run, so their difference is less sure.", "In the transmission's longer slab r²SCAN leaves a force of 0.11 eV/Å on a relaxed atom."]}}], "the_boundary": {"about": "In r²SCAN, for the clean boundary in the periodic bicrystal. A bond joins atoms within 3.28 Å. An atom is disturbed if its neighbours lie, as a root mean square, over a tenth of the shortest bond from their places in either grain.", "lattice_constants_A": [3.845, 3.845, 3.845], "energy_J_m2": 1.66, "excess_volume_A3_per_A2": 0.41, "repeat's_area_A2": 23.4, "the_boundary's_plane_is": "a glide plane", "disturbed_atoms_per_nm2": 34.2, "net_bonds_missing_per_nm2": 25.7, "shortest_distances_A": {"bicrystal": {"Ir–Ir": 2.5}, "bulk": {"Ir–Ir": 2.72}}}, "structure_at_4.28_guests_per_nm2": {"guest's_place_among_the_atoms_between_counted_from_0": 14, "repeat_in_the_plane_A": [[3.845, 0.0, 0.0], [0.0, 6.0794, 0.0]], "lower_crystal": {"fills_the_heights_below_A": 3.844, "vectors_A": [[-3.845, 0.0, 0.0], [0.0, -6.0794, 0.0], [1.9225, -1.8238, 0.6079]], "atoms_A": [["Ir", 2.883, 2.421, 6.58]]}, "atoms_between_A": [["Ir", 2.883, 3.636, 4.154], ["Ir", 0.96, 1.818, 4.753], ["Ir", 2.883, 6.066, 5.368], ["Ir", 0.96, 4.248, 5.965], ["Ir", 2.883, 2.416, 6.587], ["Ir", 0.96, 0.611, 7.188], ["Ir", 2.883, 4.849, 7.786], ["Ir", 0.96, 3.033, 8.404], ["Ir", 2.883, 1.221, 9.029], ["Ir", 0.96, 5.462, 9.585], ["Ir", 2.883, 3.642, 10.249], ["Ir", 0.96, 1.783, 10.838], ["Ir", 2.883, 6.043, 11.412], ["Ir", 0.96, 4.212, 11.96], ["Zn", 2.883, 2.46, 13.066], ["Ir", 0.96, 0.591, 13.175], ["Ir", 0.96, 4.136, 14.376], ["Ir", 2.883, 5.995, 14.922], ["Ir", 0.96, 1.73, 15.514], ["Ir", 2.883, 3.589, 16.084], ["Ir", 0.96, 5.406, 16.742], ["Ir", 2.883, 1.168, 17.306], ["Ir", 0.96, 2.98, 17.938], ["Ir", 2.883, 4.796, 18.551], ["Ir", 0.96, 0.556, 19.143], ["Ir", 2.883, 2.365, 19.751], ["Ir", 0.96, 4.196, 20.372], ["Ir", 2.883, 6.012, 20.964], ["Ir", 0.961, 1.765, 21.581], ["Ir", 2.883, 3.586, 22.187], ["Ir", 0.961, 5.414, 22.8], ["Ir", 2.883, 1.155, 23.396]], "upper_crystal": {"fills_the_heights_above_A": 23.707, "vectors_A": [[3.845, 0.0, 0.0], [0.0, 6.0794, 0.0], [-1.9225, 1.8238, 0.6079]], "atoms_A": [["Ir", 2.883, 6.021, 20.971]]}}, "run_times": ["r²SCAN relaxation between two leads, in our DFT code (56 atoms): 14 s on one H200.", "r²SCAN relaxation of a bicrystal and its third vector, in our DFT code, 2 runs (176 atoms): 140 to 681 s each on 32 vCPUs (AMD EPYC 9755).", "r²SCAN relaxation between two leads, in our DFT code, 2 runs (56 to 224 atoms): 180 to 774 s each on 32 vCPUs (AMD EPYC 9755, Intel Xeon).", "r²SCAN transmission in our DFT code, 2 runs (82 to 328 atoms): 86 to 708 s each on one H100.", "PBEsol transmission in our DFT code, 2 runs (82 to 328 atoms): 66 to 479 s each on one H100.", "LAK transmission in our DFT code, 2 runs (82 to 328 atoms): 83 to 750 s each on one H100.", "PBEsol+SOC transmission in our DFT code, 3 runs (82 to 328 atoms): 127 to 5,428 s each on one H100.", "r²SCAN transmission in our DFT code (82 atoms): 663 s on 32 vCPUs (AMD EPYC 9755).", "PBEsol transmission in our DFT code (82 atoms): 243 s on 32 vCPUs (AMD EPYC).", "LAK transmission in our DFT code (82 atoms): 2,037 s on 32 vCPUs (Intel Xeon).", "r²SCAN relaxation of a bicrystal and its third vector, in our DFT code, 2 runs (44 atoms): 36 to 188 s each on 16 vCPUs (AMD EPYC 9755, Intel Xeon)."]}